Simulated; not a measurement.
{"formula": "Bi2In2Se5", "space_group": "P-3m1", "property": "one free layer's structure and bands, and the energy to peel it off the crystal", "method": {"name": "r²SCAN+rVV10", "program": "dft", "known_error": "In our tests its exfoliation energies lay within the wide scatter of measurements for three crystals and 35% under the one measurement for a fourth, and of gapless layers only graphene has been compared, whose work function it put 0.3 eV too low."}, "notes": ["The layer's values leave out spin–orbit coupling.", "The shortest contact between the crystal's layers is Se–Se.", "The layer was relaxed with about 14 Å of vacuum between its images, keeping its symmetry, and wasn't tested for distortions or unstable vibrations. Its cell is converged to about 0.3% by its stress, with any steps made between relaxations in fixed cells.", "The space group and the ground state are the bulk crystal's, as are the sizes of the errors in the later notes, though their warnings about the method hold for the layer too."], "caution": "Some of these results are doubtful; see the notes after them.", "values": {"exfoliation_energy_meV_per_Å2": 19.2, "exfoliation_energy_meV_per_atom": 32, "layer_band_gap_eV": 0.0, "layer_states_at_fermi_level_per_eV_per_atom": 0.14, "layer_band_overlap_eV": 0.29, "layer_work_function_eV": 4.78, "layer_magnetic_order": "none", "layer_thickness_between_outermost_nuclei_Å": 13.59, "layer_strain_when_freed_percent": -0.2, "layer_spacing_in_the_crystal_Å": 16.33, "shortest_contact_between_layers_Å": 3.65}, "structure": {"free_layer": {"layer_group_in_its_standard_setting": "p-3m1", "cell": {"a": 4.149, "b": 4.149, "gamma": 120.0}, "columns": ["element", "x", "y", "height_Å"], "atoms": [["Bi", 0.0, 0.0, -5.268], ["Bi", 0.0, 0.0, 5.268], ["In", 0.3333, 0.6667, -1.643], ["In", 0.6667, 0.3333, 1.643], ["Se", 0.3333, 0.6667, -6.794], ["Se", 0.6667, 0.3333, -3.285], ["Se", 0.0, 0.0, 0.0], ["Se", 0.3333, 0.6667, 3.285], ["Se", 0.6667, 0.3333, 6.794]], "relaxed_in": "r²SCAN+rVV10"}, "bulk_crystal": {"cell": {"a": 4.157, "c": 16.326}, "sites": [["Bi", "2c", 0, 0, 0.322], ["In", "2d", "1/3", "2/3", 0.1005], ["Se", "1a", 0, 0, 0], ["Se", "2d", "1/3", "2/3", 0.4157], ["Se", "2d", "1/3", "2/3", 0.799]], "relaxed_in": "r²SCAN+rVV10", "starting_structure": "a calculated one from the Alexandria database"}}, "ground_state": {"method": "r²SCAN+rVV10", "program": "dft", "energy_above_hull_meV_per_atom": 59, "magnetic_order": "none"}, "notes_on_the_results": {"notes": ["The layer's bands overlap only slightly, and the method makes gaps too narrow, so the real layer may have one.", "The remaining notes are on the crystal's structure and ground state.", "Spin–orbit coupling takes the ground state's density of states at the Fermi level from 0.16 to 0.22 per eV per atom."]}, "run_times": {"this_property": ["r²SCAN+rVV10 single point, 5 runs (9 atoms, 676 k-points): 8 to 33 s each on 16 vCPUs (AMD EPYC), summing to 86 s.", "r²SCAN+rVV10 single point, 2 runs (9 atoms, cell with vacuum): 17 s (169 k-points) and 19 s (196 k-points) on 4 vCPUs (Intel Xeon).", "r²SCAN+rVV10 relaxation in a fixed cell, 3 runs (9 atoms, 169 k-points, cell with vacuum): from 9 s (4 steps) to 14 s (6 steps) on 16 vCPUs (AMD EPYC), summing to 33 s.", "r²SCAN+rVV10 single point with band energies, 4 runs (9 atoms, 196 k-points, cell with vacuum): from 8 s (bands at 45 k-points) to 16 s (bands at 100 k-points) on 16 vCPUs, summing to 49 s.", "Together these used 47 vCPU-minutes."]}}